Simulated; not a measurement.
{"formula": "YAgSnS4", "space_group": "Imma", "property": "band gap", "method": {"name": "HSE06, without phonons or spin–orbit coupling, but for the values that name the coupling", "program": "dft", "known_error": "In our tests on 80 compounds of Cu or Ag, HSE06 missed the measured gap by 0.35 eV on average, and was usually too narrow."}, "notes": ["The change that spin–orbit coupling makes to the gap is from HSE06 made self-consistent with it."], "values": {"band_gap_eV": 0.9, "gap_type": "direct", "valence_top_at": "Γ", "conduction_bottom_at": "Γ", "least_direct_gap_eV": 0.9, "band_gap_with_spin_orbit_eV": 0.89, "least_direct_gap_with_spin_orbit_eV": 0.89}, "structure": {"cell": {"a": 7.694, "b": 7.899, "c": 11.025}, "sites": [["Ag", "4e", 0, 0.25, 0.6232], ["Y", "4a", 0, 0, 0], ["Sn", "4c", 0.25, 0.25, 0.25], ["S", "8h", 0, 0.0246, 0.2505], ["S", "8i", 0.2409, 0.25, 0.0178]], "relaxed_in": "r²SCAN", "starting_structure": "a calculated one from the Alexandria database"}, "ground_state": {"method": "r²SCAN", "program": "dft", "energy_above_hull_meV_per_atom": 21, "band_gap_eV": 0.37, "band_gap_with_spin_orbit_eV": 0.37, "magnetic_order": "none"}, "run_times": {"this_property": ["HSE06 single point with band energies (14 atoms, 48 k-points, bands at 2 k-points): 33 s on 16 vCPUs (AMD EPYC).", "HSE06 single point (14 atoms, 48 k-points): 63 s on 16 vCPUs (AMD EPYC).", "HSE06 single point (14 atoms, 16 k-points): 13 s on 16 vCPUs (AMD EPYC).", "HSE06+SOC single point (14 atoms, 16 k-points): 57 s on 16 vCPUs (AMD EPYC).", "Together these used 44 vCPU-minutes."]}}